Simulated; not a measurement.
{"formula": "BaMg9Ga2", "space_group": "I4_1/amd", "property": "Bader charges", "method": {"name": "r²SCAN, with Bader's analysis of an all-electron density by linearised augmented plane waves (LAPW), on the structure that was relaxed by PAW", "program": "The DFT code, after a first analysis in the DFT code", "known_error": "LAPW is used since a first analysis by PAW showed a very flat density between the atoms. There a small change of the density can create, remove or multiply the electrons outside the atoms, and the DFT code warns that even a small error or strain can change an atom's charge by over 1 e. We give no figure for LAPW's own error, and these values are for one functional, one volume and one k-mesh, and for its default basis. A larger basis can still change or remove a faint maximum."}, "notes": ["Sites are numbered by element in the order of the structure's list, and are given only where an element's atoms differ by 0.05 e or more.", "A Bader charge is not an oxidation state: in a salt it's usually smaller, and in an alloy it also counts how the atoms share the space.", "Our own script averages the atoms' charges, and gives any maximum of the density on a bond between two like atoms of a non-metal or metalloid to those atoms.", "Electrons between the atoms, as in an electride, count as an atom's unless the density has a maximum there."], "structure": {"origin_choice": 2, "cell": {"a": 12.061, "c": 7.851}, "sites": [["Ba", "4a", 0, 0.75, 0.125], ["Mg", "4b", 0, 0.25, 0.375], ["Mg", "32i", 0.1238, 0.0499, 0.1882], ["Ga", "8d", 0, 0, 0.5]], "relaxed_in": "r²SCAN", "starting_structure": "a calculated one from the Alexandria database"}, "values": {"mean_charges_e": {"Ba": 1.07, "Mg": 0.74, "Ga": -3.86}, "charges_of_unlike_sites_e": {"Mg1": 1.2, "Mg2": 0.68}, "mean_basin_volumes_Å3": {"Ba": 31.6, "Mg": 15.7, "Ga": 56.3}}, "ground_state": {"method": "r²SCAN", "program": "dft", "energy_above_hull_meV_per_atom": 23, "magnetic_order": "none"}, "notes_on_the_results": {"notes": ["LAPW finds no maxima of the density that belong to no atom, but a small change of the density could create some.", "A run by PAW on the same build, with a cutoff of 700 eV, has no electrons outside the atoms, and the same charges within 0.02 e."]}, "run_times": {"this_property": ["r²SCAN single point with Bader charges (24 atoms, 160 k-points): 23 s on 16 vCPUs (AMD EPYC).", "r²SCAN all-electron LAPW single point with Bader charges (24 atoms, 160 k-points): 3.5 min on 4 vCPUs (Intel Xeon).", "r²SCAN single point with Bader charges (24 atoms, 160 k-points, 700 eV cutoff): 57 s on 4 vCPUs (Intel Xeon).", "Together these used 24 vCPU-minutes."]}}